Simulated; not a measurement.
{"formula": "Sr2Zn3InGe4", "space_group": "P-4m2", "property": "plasma frequency and Fermi velocity", "method": {"name": "r²SCAN", "program": "The DFT code and BoltzTraP2 26.3.1", "known_error": "In our tests on 28 metals, its plasma frequencies missed the measured ones by 13% in the median and were mostly too high, most of all in the magnets Fe and FeSn, at 1.7 and 2.6 times the measured."}, "notes": ["BoltzTraP2 interpolated the bands from 4158 irreducible k-points. The sums over the Fermi surface are at 300 K, without spin–orbit coupling. The plasma frequency is Drude's, unscreened. All electrons are taken to have one mean free path λ, which isn't calculated. Correlations that make electrons heavier are left out."], "values": {"plasma_frequency_eV": 4.96, "rms_fermi_velocity_1e5_m_per_s": 10.6, "resistivity_times_mean_free_path_1e-16_ohm_m2": 24.1, "lowest_plasma_frequency_eV": 0.93, "highest_plasma_frequency_eV": 6.03, "resistivity_times_mean_free_path_along_best_axis_1e-16_ohm_m2": 16.4, "resistivity_times_mean_free_path_along_worst_axis_1e-16_ohm_m2": 328}, "structure": {"cell": {"a": 4.498, "c": 10.661}, "sites": [["Sr", "2g", 0, 0.5, 0.2646], ["Zn", "1a", 0, 0, 0], ["Zn", "2g", 0, 0.5, 0.6217], ["In", "1b", 0.5, 0.5, 0], ["Ge", "1c", 0.5, 0.5, 0.5], ["Ge", "1d", 0, 0, 0.5], ["Ge", "2g", 0, 0.5, 0.8554]], "relaxed_in": "r²SCAN", "starting_structure": "a calculated one from the Alexandria database"}, "ground_state": {"method": "r²SCAN", "program": "dft", "energy_above_hull_meV_per_atom": 36, "magnetic_order": "none"}, "notes_on_the_results": {"notes": ["The plasma frequency is 6.03 eV in the ab plane and 0.93 along c, with a root mean square of 4.96. On their own k-mesh, these sums have 0.18 states per eV and atom at the Fermi level.", "The resistivity times λ is 16.4 × 10⁻¹⁶ Ω m² in the ab plane and 328 along c, with a harmonic mean of 24.1."]}, "run_times": {"this_property": ["r²SCAN single point with band energies (10 atoms, 196 k-points, bands at 50 k-points): 28 s on 4 vCPUs (AMD EPYC).", "r²SCAN single point with band energies, 11 runs (10 atoms, 196 k-points): from 12 s (bands at 105 k-points) to 79 s (bands at 2,079 k-points) on 16 vCPUs (AMD EPYC), summing to 7.1 min.", "BoltzTraP2, band interpolation and Boltzmann transport, 5 runs (10 atoms, 6 bands): from 7 s (50 irreducible k-points) to 25 s (1,560 irreducible k-points) on 4 vCPUs (AMD EPYC), summing to 64 s.", "BoltzTraP2, band interpolation and Boltzmann transport (10 atoms, 6 bands, 4,158 irreducible k-points): 2.3 min on 32 vCPUs (AMD EPYC).", "Together these used 3.2 vCPU-hours."]}}